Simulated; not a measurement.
{"formula": "PbAlO(BO3)", "space_group": "Pnma", "property": "orbital make-up of the electronic states", "method": {"name": "r²SCAN, with Löwdin's projections of the states", "program": "our DFT code", "known_error": "In our tests on 61 crystals, our DFT code and VASP agreed within 0.05 eV on a centre and 1 point on a share nine times in ten, but another choice of orbitals often changes a share by 10 to 60% of itself, and typically moves a centre by 0.1 eV, or by 0.3 for an early metal's d and 0.7 for a metal's p."}, "notes": ["Our DFT code projects the states on free atoms' orbitals, made orthogonal by Löwdin's method, and our own script averages over energy, so counts and shares are approximate.", "A shell's centre is the mean energy of the middle 80% of its filled states, over all its element's atoms, and its marks are the means around their 10% and 90% points. Its count includes its share of the bonds, so a formally empty shell has one too.", "What a shell has below the lowest energy that is counted, as in the 2s bands of N, O and F, is left out, so its count can be short.", "Energies are from the valence-band top, and states are counted down to −12 eV, or −17 for Pb 6s. A shell may have gaps between its marks, so its centre is a mean and needn't be a level. Weight in a distant band can pull a mark far out, and the centre too.", "The shares of the highest filled and the lowest empty state are means over any states that are degenerate with them. Those within 0.3 eV can differ, since a flatter band nearby can outweigh that state.", "The rest of the states lies in shells that aren't named, such as most elements' outer s, or in no orbital, as between the atoms.", "These states are calculated without spin–orbit coupling, which would split Pb 6p.", "The remaining notes are on the crystal's structure and ground state.", "The gap in r²SCAN is typically 20 to 30% too narrow, by our tests.", "With spin–orbit coupling a gap in r²SCAN is usually too narrow, so it needn't be nearer the real one than the gap without."], "structure": {"cell": {"a": 7.026, "b": 5.747, "c": 8.044}, "sites": [["Pb", "4c", 0.0688, 0.25, 0.362], ["Al", "4a", 0, 0, 0], ["B", "4c", 0.271, 0.25, 0.7571], ["O", "4c", 0.1642, 0.25, 0.9005], ["O", "4c", 0.4022, 0.25, 0.3888], ["O", "8d", 0.1729, 0.5437, 0.1842]], "relaxed_in": "r²SCAN", "starting_structure": "a measured one from the Crystallography Open Database"}, "values": {"filled_shells": {"Pb 6s": {"electrons_per_atom": 1.7, "centre_eV": -5.53, "lower_mark_eV": -8.0, "upper_mark_eV": -0.7}, "Pb 6p": {"electrons_per_atom": 1.0, "centre_eV": -2.87, "lower_mark_eV": -5.9, "upper_mark_eV": -0.8}, "Al 3p": {"electrons_per_atom": 0.7, "centre_eV": -4.75, "lower_mark_eV": -7.5, "upper_mark_eV": -2.1}, "B 2p": {"electrons_per_atom": 1.1, "centre_eV": -5.08, "lower_mark_eV": -7.0, "upper_mark_eV": -3.0}, "O 2p": {"electrons_per_atom": 5.0, "centre_eV": -3.31, "lower_mark_eV": -6.9, "upper_mark_eV": -1.2}}, "shares_within_0.3_eV_of_the_valence_band_top_percent": {"O 2p": 63, "Pb 6s": 23, "Pb 6p": 11, "the rest": 2}, "shares_within_0.3_eV_of_the_conduction_band_bottom_percent": {"Pb 6p": 73, "O 2p": 12, "Pb 6s": 3, "Al 3p": 1, "B 2p": 1, "the rest": 10}, "shares_of_the_highest_filled_state_percent": {"O 2p": 64, "Pb 6s": 24, "Pb 6p": 10, "the rest": 1}, "shares_of_the_lowest_empty_state_percent": {"Pb 6p": 73, "O 2p": 10, "Pb 6s": 4, "Al 3p": 1, "B 2p": 1, "the rest": 11}}, "ground_state": {"method": "r²SCAN", "program": "our DFT code", "energy_above_hull_meV_per_atom": 0, "magnetic_order": "none"}, "run_times": {"this_property": ["Our DFT code, r²SCAN single point with density of states (28 atoms, 60 k-points, 560-point k-mesh for the density of states): 34 s on 16 vCPUs (AMD EPYC)."]}}